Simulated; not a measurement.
{"formula": "LaV2Ge2", "space_group": "I4/mmm", "property": "electric field gradients and quadrupole couplings", "method": {"name": "r²SCAN", "program": "dft", "known_error": "In our tests on 74 crystals, none a known magnet or with a U, 83 quadrupole couplings lay typically 10% from the measured ones, but small ones can be far off, and in four salts with nearly degenerate d orbitals Fe's Mössbauer splittings were mostly 1.6 to 3 times too large."}, "notes": ["The gradients are for atoms at rest. Vzz is the tensor's principal value of largest size. A coupling is the size of eQVzz/h, for the isotope's tabulated quadrupole moment Q (Stone, IAEA, INDC(NDS)-0833, 2021).", "The gradients are those of the magnetic state, whose order, uneven filling of the orbitals or slight distortion can give a site a gradient or an asymmetry that the structure's symmetry forbids. Where it makes a site's atoms differ, the largest is given. An NQR line leaves out the hyperfine field of that order, which would split it."], "caution": "Some of these results are doubtful; see the notes after them.", "values": {"sites": {"La": {"Vzz_1e21_V_per_m2": -6.86, "asymmetry": 0.0, "isotope": "139La", "quadrupole_coupling_size_MHz": 34.2, "highest_NQR_line_MHz": 7.32}, "V": {"Vzz_1e21_V_per_m2": -0.13, "asymmetry": 0.0, "Vzz_axis": "along c", "isotope": "51V", "quadrupole_coupling_size_MHz": 0.167, "highest_NQR_line_MHz": 0.036}, "Ge": {"Vzz_1e21_V_per_m2": 10.9, "asymmetry": 0.0, "isotope": "73Ge", "quadrupole_coupling_size_MHz": 51.5, "highest_NQR_line_MHz": 8.59}}}, "structure": {"cell": {"a": 4.073, "c": 11.693}, "sites": [["La", "2a", 0, 0, 0], ["V", "4d", 0, 0.5, 0.25], ["Ge", "4e", 0, 0, 0.3843]], "relaxed_in": "r²SCAN", "starting_structure": "a calculated one from the Alexandria database"}, "ground_state": {"method": "r²SCAN", "program": "dft", "energy_above_hull_meV_per_atom": 51, "magnetic_order": "antiferromagnetic"}, "notes_on_the_results": {"notes": ["By Löwdin's projections, V's d orbitals hold 3.89 electrons, and dxy + dx²−y² − (dxz + dyz)/2 − dz² is −0.02, with z along the axis of Vzz. These counts move charge from anions to cations, so they compare only between sites with like neighbours, and to about 0.03 electron. A positive imbalance makes Vzz more positive, but uneven p orbitals, which aren't counted, often outweigh it.", "At La and Ge, a coarser mesh of k-points may change the gradient by up to a quarter, or by 0.04 × 10²¹ V/m² where it is small.", "The remaining notes are on the crystal's structure and ground state.", "Only some starts reach its moments, and DFT often gives such a metal moments that the real one lacks, so this one's may not be real."]}, "run_times": {"this_property": ["r²SCAN single point with electric field gradients (5 atoms, 4,000 k-points, spin-polarised): 80 s on 16 vCPUs (AMD EPYC).", "r²SCAN single point with electric field gradients (5 atoms, 1,944 k-points, spin-polarised): 2.1 min on 4 vCPUs (AMD EPYC).", "r²SCAN single point (5 atoms, 1,568 k-points, spin-polarised): 2.1 min on 4 vCPUs (AMD EPYC).", "Together these used 38 vCPU-minutes."]}}